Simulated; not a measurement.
{"formula": "WSe2", "space_group": "R3m", "property": "point defect", "of": {"defect": "Se on W's site"}, "method": {"name": "HSE06 supercell at one k-point, with the atoms held where r²SCAN+rVV10 left them after a search in PBEsol, and corrected for its size", "program": "VASP 6.6.1, with our DFT code for the band gap and the permittivities, our DFT code for the step to the valence-band top, and pydefect 0.10.1 for the correction", "known_error": "This sort of defect wasn't checked systematically, but donors' levels deeper than 0.1 eV were 0.3 eV from measured ones on average, and anion vacancies' 0.5 eV. Any check of this hybrid's levels against measurement, here or in the notes, used r²SCAN's step from the supercell's highest filled level to the valence-band top. None was repeated with the hybrid's own step, which is used here. That step is calculated in our DFT code, and is taken to be the same in VASP."}, "notes": ["Charges from +2 to −4 were calculated, in a supercell of 48 atoms whose images lie 10.1 Å apart. There, at one mean-value k-point, away from Γ, VASP relaxed 28 defect structures with PBEsol, and then, with r²SCAN+rVV10, the best at each charge that the defect held. A relaxation stops, often at its first step in the second functional, once it is predicted to gain under 4 meV more in the first or 8 meV in the second, and that gain is counted. One that runs out of steps may have up to 50 meV left. The size correction (after Kumagai and Oba) uses a static permittivity of 6.3 to 14.6 by axis.", "Only the nearest neighbours are listed, so longer bonds may be left out.", "The remaining notes are on the crystal's structure and ground state.", "The gap in r²SCAN+rVV10 is typically 20 to 30% too narrow, by our tests.", "With spin–orbit coupling a gap in r²SCAN+rVV10 is usually too narrow, so it needn't be nearer the real one than the gap without."], "caution": "Some of these results are doubtful; see the notes after them.", "structure": {"cell": {"a": 3.302, "c": 19.741}, "sites": [["W", "3a", 0, 0, 0], ["Se", "3a", 0, 0, 0.2491], ["Se", "3a", 0, 0, 0.4177]], "relaxed_in": "r²SCAN+rVV10", "starting_structure": "a calculated one from the Alexandria database"}, "values": {"host_band_gap_eV": 1.54, "stable_charges": [1, 0, -1, -2], "transition_levels": [{"charges": "+1/0", "above_valence_band_eV": 0.05, "below_conduction_band_eV": 1.49}, {"charges": "0/-1", "above_valence_band_eV": 0.77, "below_conduction_band_eV": 0.78}, {"charges": "-1/-2", "above_valence_band_eV": 1.34, "below_conduction_band_eV": 0.2}]}, "ground_state": {"method": "r²SCAN+rVV10", "program": "our DFT code", "energy_above_hull_meV_per_atom": 0, "magnetic_order": "none"}, "notes_on_the_results": {"notes": ["VASP then ran HSE06 on five of the defect's structures and on the perfect cell, with the atoms held. Those are the states that were stable in r²SCAN or might become so, and the hybrid hasn't tested any other charge. The valence-band top is the perfect cell's highest level, moved by HSE06's own step from its k-point to the true top, and the gap of 1.5 eV is HSE06's by our DFT code. These values leave out spin–orbit coupling, which narrows the ground state's gap by 0.15 eV. The step from the perfect cell's highest filled level to the valence-band top is 0.49 eV, by two HSE06 runs in our DFT code on r²SCAN+rVV10's structures: the perfect supercell at its one k-point, and the crystal's own cell on a k-mesh. Having only one k-point shifts that level, usually downwards through the exact exchange, and counting the step from it cancels that error.", "As the Fermi level rises through the gap, the defect's charge goes from +1 to 0, then −1, then −2. (+1/0) lies 0.05 eV above the valence-band top and 1.49 eV below the conduction-band bottom. (0/−1) lies 0.77 eV above the valence-band top and 0.78 eV below the conduction-band bottom. (−1/−2) lies 1.34 eV above the valence-band top and 0.20 eV below the conduction-band bottom.", "Counting from the valence-band top, the study from r²SCAN+rVV10's energies, in the same gap, has (+1/0) at 0.03 eV; (0/−1) at 0.75 eV; (−1/−2) at 1.26 eV.", "At a charge of +1, with one unpaired electron and 67% of the atoms' spin on four W, it has 4 Se at 2.52 Å and 2 W at 2.78 Å, where W had 6 Se at 2.53 Å (of which 2 Se are now 3.17 Å away), and lies 0.7 Å off the site. At a charge of 0, it has 4 Se at 2.53 Å and 2 W at 2.76 Å, where W had 6 Se at 2.53 Å (of which 2 Se are now 3.17 Å away), and lies 0.8 Å off the site. At a charge of −1, with one unpaired electron and 63% of the atoms' spin on two W, it has 4 Se at 2.53 Å and 2 W at 2.76 Å, where W had 6 Se at 2.53 Å (of which 2 Se are now 3.17 Å away), and lies 0.8 Å off the site. At a charge of −2, it has 4 Se at 2.53 Å and 2 W at 2.78 Å, where W had 6 Se at 2.53 Å (of which 2 Se are now 3.15 Å away), and lies 0.7 Å off the site.", "That near the conduction-band bottom, and at so high a charge, (−1/−2) may not lie in the gap at all, given the error of the correction for the cell's size. Not every starting structure settled in the search for a distortion that traps a hole at a charge of −2, so a lower state at a charge of −1 may have been missed.", "The level (+1/0) lies so near the valence-band top that the charge +1 may not be stable."]}, "run_times": {"this_property": ["Our DFT code, r²SCAN single point, 2 runs (3 atoms): 5 s (196 k-points) and 8 s (722 k-points) on 4 vCPUs (AMD EPYC).", "Our DFT code, r²SCAN single point with band energies, 4 runs (3 atoms): from 5 s (196 k-points, bands at 26 k-points) to 8 s (196 k-points, bands at 112 k-points) on 4 vCPUs (AMD EPYC), summing to 24 s.", "Our DFT code, HSE06 single point with band energies (3 atoms, 256 k-points, bands at 4 k-points): 21 s on 16 vCPUs (AMD EPYC).", "Our DFT code, r²SCAN DFPT Γ-point phonons, permittivity and Born charges with their ground state (3 atoms, 256 k-points, further k-points of its own for the field's response): 15 s on 4 vCPUs (AMD EPYC).", "pydefect, finite-size charge corrections, 34 runs: 2 to 4 s each on 4 vCPUs, summing to 82 s.", "Our DFT code, HSE06 single point of the perfect supercell for the step to the valence-band top (48 atoms, 1 k-point): 32 s on 16 vCPUs (Intel Xeon).", "Our DFT code, HSE06 single point with band edges for the step to the valence-band top (3 atoms, 324 k-points): 14 s on 16 vCPUs (Intel Xeon).", "Its runs, timed or not, include those on the perfect crystal, and the semilocal search for the defect's structures."]}}